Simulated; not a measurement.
{"formula": "Nb2Fe3Rh", "space_group": "P6_3/mmc", "property": "Bader charges", "method": {"name": "r²SCAN, with Bader's analysis of the density", "program": "our DFT code", "known_error": "In our tests on over 100 crystals, our DFT code's and VASP's mean charges of an element differed by 0.01 e in the median, and by about 0.3 e at most, in perchlorates, where our DFT code's match a calculation with all the electrons."}, "notes": ["A Bader charge is not an oxidation state: in a salt it's usually smaller, and in an alloy it also counts how the atoms share the space.", "Our own script averages the atoms' charges, and gives any maximum of the density on a bond between two like atoms of a non-metal or metalloid to those atoms.", "Electrons between the atoms, as in an electride, count as an atom's unless the density has a maximum there.", "The remaining notes are on the crystal's structure and ground state.", "r²SCAN puts the magnetic metals Cr, Fe and Co too low in energy beside many of their compounds, so one that has been made can seem unstable, most of all where that element is among its competing phases.", "r²SCAN can give a metal moments that are too large, or that the real one lacks, and can choose the wrong order."], "values": {"mean_charges_e": {"Nb": 0.93, "Fe": -0.18, "Rh": -1.31}, "mean_basin_volumes_Å3": {"Nb": 14.9, "Fe": 12.5, "Rh": 17.7}}, "structure": {"cell": {"a": 4.918, "c": 8.134}, "sites": [["Nb", "4f", "1/3", "2/3", 0.0574], ["Fe", "6h", 0.8269, 0.6538, 0.25], ["Rh", "2a", 0, 0, 0]], "relaxed_in": "r²SCAN", "starting_structure": "a calculated one from the Alexandria database"}, "ground_state": {"method": "r²SCAN", "program": "our DFT code", "energy_above_hull_meV_per_atom": 59, "magnetic_order": "antiferromagnetic"}, "run_times": {"this_property": ["Our DFT code, r²SCAN single point with Bader charges (12 atoms, 600 k-points, spin-polarised): 1.7 min on 16 vCPUs (Intel Xeon)."]}}